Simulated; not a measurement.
{"formula": "Ba3Mg2Au4Ga2", "space_group": "P-3m1", "property": "relaxed structure and formation energy", "method": {"name": "r²SCAN", "program": "dft", "known_error": "On alloys and other crystals with few anions or none in our tests, it missed measured formation enthalpies by 0.05 eV per atom and volumes by 1.5% on average. Its competing phases and elements may have used any of our builds. Put on one zero, their energies agreed within 0.13 meV per atom in nine of ten, but about one magnetic run in fifty ended in another state."}, "notes": ["A learned potential took the relaxation's first steps, and DFT finished it. No distortion of lower symmetry was looked for, except any that an order of spins or orbitals brings, so the crystal may be unstable against one.", "The values with spin–orbit coupling rest on a further run, with no atom moved. All the others leave it out.", "The hull is built from a list of measured and predicted phases of these elements, in the same method. Most of those were relaxed by a learned potential and then loosely by DFT, which in a few left the potential's cell as it was.", "In our tests the cohesive energies of 22 transition metals missed by 0.4 eV per atom on average, and a compound carries its elements' errors in proportion.", "The states at the Fermi level are averaged over about 0.1 eV.", "A label such as Ba1 counts that element's sites, in the structure's order.", "The formation energy is relative to bcc Ba, hcp Mg, fcc Au and α-Ga.", "Our list of phases has no other structure of this formula, so none was compared."], "caution": "Some of these results are doubtful; see the notes after them.", "structure": {"cell": {"a": 4.59, "c": 16.993}, "sites": [["Ba", "1a", 0, 0, 0], ["Ba", "2c", 0, 0, 0.2737], ["Mg", "2d", "1/3", "2/3", 0.443], ["Au", "2d", "1/3", "2/3", 0.1375], ["Au", "2d", "1/3", "2/3", 0.6019], ["Ga", "2d", "1/3", "2/3", 0.8626]], "relaxed_in": "r²SCAN", "before_relaxation": {"source": "a calculated one from the Alexandria database", "space_group": "P-3m1", "cell": {"a": 4.65, "c": 17.07}, "sites": [["Ba", "1a", 0, 0, 0], ["Ba", "2c", 0, 0, 0.2727], ["Mg", "2d", "1/3", "2/3", 0.4419], ["Au", "2d", "1/3", "2/3", 0.1369], ["Au", "2d", "1/3", "2/3", 0.6025], ["Ga", "2d", "1/3", "2/3", 0.8634]]}}, "values": {"formation_energy_eV_per_atom": -0.607, "energy_above_hull_meV_per_atom": 91, "cohesive_energy_eV_per_atom": 3.23, "band_gap_eV": 0.0, "states_at_fermi_level_per_eV_per_atom": 0.6, "unenhanced_sommerfeld_coefficient_mJ_per_K2_per_mol_of_atoms": 1.42, "density_g_per_cm3": 7.43, "volume_Å3_per_atom": 28.19, "magnetic_order": "none", "kind_of_order_is_decided_in_this_method": false, "list_of_orders": [{"order": "parallel spins", "energy_meV_per_magnetic_atom": 0}, {"order": "no moments", "energy_meV_per_magnetic_atom": 2.8}], "formation_energy_with_spin_orbit_eV_per_atom": -0.617, "band_gap_with_spin_orbit_eV": 0.0, "states_at_fermi_level_with_spin_orbit_per_eV_per_atom": 0.55, "dimensions_of_bonding": 3, "is_polar": false, "nearest_neighbours_Å": {"Au–Ga": 2.65, "Mg–Au": 2.7, "Ba–Au": 3.39, "Ba–Ga": 3.52}, "neighbours": {"Ba1": "6 Ga at 3.53 Å and 6 Au at 3.53 Å", "Ba2": "6 Au (3 at 3.39 and 3 at 3.52 Å), 3 Ga at 3.52 Å and 3 Mg at 3.91 Å", "Mg": "4 Au (1 at 2.70 and 3 at 2.76 Å), 3 Mg at 3.28 Å and 3 Ba at 3.91 Å", "Au1": "3 Ga at 2.65 Å and 6 Ba (3 at 3.52 and 3 at 3.53 Å)", "Au2": "4 Mg (1 at 2.70 and 3 at 2.76 Å) and 3 Ba at 3.39 Å", "Ga": "3 Au at 2.65 Å and 6 Ba (3 at 3.52 and 3 at 3.53 Å)"}, "lowest_mixture_of_other_formulas": [{"formula": "BaAuGa", "space_group": "P2_13", "share_of_atoms": 0.545, "formation_energy_eV_per_atom": -0.738, "structure_is_from": "OQMD"}, {"formula": "BaMg2Au2", "space_group": "I4/mmm", "share_of_atoms": 0.455, "formation_energy_eV_per_atom": -0.65, "structure_is_from": "OQMD"}], "energy_above_that_mixture_meV_per_atom": 91}, "notes_on_the_results": {"notes": ["The magnetic order is undecided, since the lowest states are too close to rank with confidence. One of them has a net moment of 0.5 μB per formula unit, and the values are for another.", "This is the lowest state found from six collinear starts. The list's distances and energies, per magnetic atom, are from rougher runs with fewer k-points, on the structure relaxed from parallel spins. With the two compared states relaxed and with the full k-points, this state lies 0.2 meV per magnetic atom below parallel spins. The atoms that count as magnetic here are 1/3 of the Ba and all of the Ga."]}, "run_times": {"relaxation_and_ground_state": ["The learned potential PET-MAD, first guess at the structure, which DFT may not use (11 atoms): 12 s on 4 vCPUs (Intel Xeon).", "r²SCAN single point, 8 runs (11 atoms): from 12 s (144 k-points, light settings) to 26 s (144 k-points, spin-polarised, light settings) on 4 vCPUs (AMD EPYC), summing to 2.5 min.", "r²SCAN single point, 4 runs (spin-polarised): from 13 s (22 atoms, 64 k-points, light settings) to 33 s (22 atoms, 72 k-points, light settings) on 16 vCPUs, summing to 83 s.", "r²SCAN relaxation, 3 runs (11 atoms): from 10 s (144 k-points, 4 steps) to 17 s (144 k-points, spin-polarised, 5 steps) on 16 vCPUs (AMD EPYC), summing to 42 s.", "r²SCAN single point with band energies (11 atoms, 225 k-points, bands at 95 k-points): 13 s on 16 vCPUs (AMD EPYC).", "r²SCAN single point with density of states (11 atoms, 98 k-points, 784-point k-mesh for the density of states): 11 s on 16 vCPUs (AMD EPYC).", "r²SCAN+SOC single point with density of states (11 atoms, 98 k-points, 784-point k-mesh for the density of states): 32 s on 16 vCPUs (AMD EPYC).", "Together these used 59 vCPU-minutes."]}}